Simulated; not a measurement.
{"formula": "PbZrO3", "space_group": "Cm", "property": "band gap under pressure", "method": {"name": "r²SCAN, from cells of slightly less and more volume with the shape and atoms relaxed, at 0 K", "program": "dft", "known_error": "In our tests of r²SCAN on nine mostly stiff crystals without moments, the gap's dE/d ln V was on average 1.0 eV from the measured one and its dE/dP 7 meV per GPa, though a soft crystal's error per GPa can be many times that."}, "notes": ["The slopes leave out spin–orbit coupling, which can change them.", "The remaining notes are on the crystal's structure and ground state.", "The gap in r²SCAN is typically 20 to 30% too narrow, by our tests.", "With spin–orbit coupling a gap in r²SCAN is usually too narrow, so it needn't be nearer the real one than the gap without."], "caution": "Some of these results are doubtful; see the notes after them.", "values": {"gap_slope_with_pressure_meV_per_GPa": null, "gap_slope_with_log_volume_eV": null, "least_direct_gap_slope_with_log_volume_eV": null, "hydrostatic_bulk_modulus_GPa": 116}, "measured": ["Measured on PbZrO3 (orthorhombic (I), Pbam): bulk modulus 154 GPa (K0' fixed at 4, Birch-Murnaghan fit, X-ray diffraction).", "Measured on PbZrO3 (orthorhombic perovskite, Pbam): bulk modulus 154 GPa.", "Measured on PbZrO3 (orthorhombic (I), Pbam): bulk modulus 154 GPa (Birch-Murnaghan fit with K' fixed at 4, high-pressure X-ray diffraction)."], "structure": {"cell": {"a": 8.392, "b": 8.266, "c": 4.203, "beta": 90.61}, "sites": [["Pb", "2a", 0, 0, 0], ["Pb", "2a", 0.4842, 0, 0.9489], ["Zr", "4b", 0.2134, 0.2504, 0.521], ["O", "2a", 0.1611, 0, 0.5524], ["O", "2a", 0.713, 0, 0.5792], ["O", "4b", 0.1873, 0.233, 0.0392], ["O", "4b", 0.4516, 0.2192, 0.5635]], "relaxed_in": "r²SCAN", "starting_structure": "a calculated one from the Alexandria database"}, "ground_state": {"method": "r²SCAN", "program": "dft", "energy_above_hull_meV_per_atom": 38, "band_gap_eV": 3.08, "band_gap_with_spin_orbit_eV": 2.82, "magnetic_order": "none"}, "notes_on_the_results": {"notes": ["With 2% less and more volume (steps of 0.02 in ln V), and the shape and atoms relaxed, the pressure changes by +2.42 and −2.24 GPa, which is a bulk modulus of 116 GPa. Each 1% of volume changes a by 0.46%, b by 0.31% and c by 0.23%, and the angles too.", "The r²SCAN gap changes by −32 meV when squeezed and by +23 meV when stretched. Those make no single slope. The squeezed side alone gives a dE/d ln V of 1.58 eV and the stretched side 1.16, and neither counts as a result.", "The least direct gap changes by −32 meV when squeezed and by +23 meV when stretched. Those make no single slope. The squeezed side alone gives a dE/d ln V of 1.58 eV and the stretched side 1.16, and neither counts as a result.", "A small strain leads to a lower energy, so the structure may be unstable, and these results are for it with its symmetry kept."]}, "run_times": {"this_property": ["r²SCAN relaxation in a fixed cell, 9 runs (10 atoms, 250 k-points): from 13 s (3 steps) to 23 s (5 steps) on 16 vCPUs (AMD EPYC), summing to 2.8 min.", "r²SCAN single point with band energies, 3 runs (10 atoms, 64 k-points, bands at 46 k-points): 10 to 16 s each on 4 vCPUs (AMD EPYC), summing to 38 s.", "Together these used 47 vCPU-minutes."]}}